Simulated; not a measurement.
{"formula": "Zr3Co6Si2", "space_group": "Im-3m", "property": "magnetocrystalline anisotropy and orbital moments", "method": {"name": "r²SCAN with spin–orbit coupling, by second variation with a local stand-in for r²SCAN's exchange–correlation kernel in the spins' response", "program": "dft", "known_error": "We haven't tested its orbital moments against measurements."}, "notes": ["Orbital moments are means over a site's atoms, within atomic spheres, in second variation, and positive where parallel to the atom's spin.", "The finest k-mesh has 125 points, with 165 empty bands and a smearing of 0.1 eV.", "The remaining notes are on the crystal's structure and ground state.", "r²SCAN puts the magnetic metals Cr, Fe and Co too low in energy beside many of their compounds, so one that has been made can seem unstable, most of all where that element is among its competing phases.", "r²SCAN can give a metal moments that are too large, or that the real one lacks, and can choose the wrong order."], "values": {"anisotropy_constant_MJ_per_m3": null, "spin_magnetisation_T": 0.37, "orbital_moments_μB": {"spins along a": {"Zr": -0.009, "Co": 0.049}}}, "structure": {"cell": {"a": 8.423}, "sites": [["Zr", "12e", 0.2812, 0, 0], ["Co", "24h", 0, 0.3406, 0.3406], ["Si", "8c", 0.25, 0.25, 0.25]], "relaxed_in": "r²SCAN", "starting_structure": "a calculated one from the Alexandria database"}, "ground_state": {"method": "r²SCAN", "program": "dft", "energy_above_hull_meV_per_atom": 34, "magnetic_order": "ferromagnetic"}, "notes_on_the_results": {"notes": ["Spin–orbit coupling is added to the collinear state by second variation. In r²SCAN the spin moments within atomic spheres are Zr −0.17, Co 1.03 μB.", "The crystal and its order are cubic, so to second order in the coupling no direction is favoured. The fourth-order constant that is left isn't calculated. In a metal it is usually some hundredths of a MJ/m³, but can be much more where an atom has a large orbital moment."]}, "run_times": {"this_property": ["r²SCAN single point with force-theorem magnetic anisotropy (22 atoms, 5×5×5 k-mesh, spin-polarised): 77 s on 16 vCPUs (Intel Xeon)."]}}